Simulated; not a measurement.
{"material": "amorphous SiO₂/largely crystalline HfO₂ with an oxide layer of 50% Ga and 50% Sn", "family": "dipole layers between amorphous silica and largely crystalline hafnia", "design": {"dopant": "Sn", "codopant": "Ga", "share": 50}, "added_cations_1e14_per_cm2": {"Ga": 3.63, "Sn": 3.63}, "method": "Learned potentials made this structure. NEP89 quenched the two films, and PET-MAD relaxed them, and then, with every mass set to 25 u, melted the middle of the stack at 5000 K, held it at 3200 K for 4.5 ps, cooled it to 1400 K in 9 ps and then to 100 K, and relaxed it. r²SCAN at 500 eV (PAW, Γ point, dipole correction) then relaxed it for up to 12 steps, towards 0.12 eV/Å. Atoms tagged 0 stayed where the potentials put them, and those tagged 2 moved as one body. The undoped stacks' and crystalline oxides' values were calculated beforehand in the DFT code, with the same PAW files. A threshold shift is the vacuum step of a blank, which is the same stack with a layer of HfO₂, less this stack's.", "check_against_measurements": "This method missed its check: for six elements, differences between mean shifts were 0.32 V off, where 0.25 was allowed and predicting no change gives 0.44. That supports a large change's direction, and not its size. The other quantities are unchecked. No measured shift was compared for Ga. No measured shift was compared for Sn.", "limits": "There is no silicon channel, gate metal or fixed charge, and the layer was put at the interface by hand. The potentials have no explicit long-range electrostatics. PET-MAD's energies favour large dipoles more than r²SCAN's do, so it probably exaggerates differences between layers. The slab's free faces can set its gap. The melt's height is fixed by an assumed volume for each oxide, which the added thickness mostly repeats.", "note": "This is one small glass. Its step scatters from glass to glass by 0.6 to 1.2 V, depending on the layer, so only the mean of many is a prediction. A state's shares are as the DFT code divides it among the atoms, and another division would give other shares.", "zero_of_the_shifts": "The blank only adds HfO₂ to HfO₂, which should shift nothing, yet its vacuum step lies 0.26 ± 0.05 V from that of the stack with no layer, for an unknown cause. So the zero of these shifts is unsure by about that much, and those from the blank were mostly more negative than the measured ones.", "threshold_shift_of_all_cells_V": {"mean": 0.035, "standard_error": 0.071, "cells": 122, "mean_from_the_stack_with_no_layer": 0.296}, "r2SCAN": {"vacuum_step_hafnia_less_silica_eV": -1.109, "slab_gap_eV": 2.743, "highest_filled_state_shares": {"Si": 0.0, "O": 0.94, "Hf": 0.06, "Ga": 0.0, "Sn": 0.0}, "lowest_empty_state_shares": {"Si": 0.03, "O": 0.58, "Hf": 0.03, "Ga": 0.03, "Sn": 0.32}, "threshold_shift_V": -0.419, "largest_force_left_eV_per_angstrom": 0.312, "dopants": {"Ga": {"effective_coordination_number": 4.09, "oxygen_bond_angstrom": 1.861, "share_of_its_oxygens_on_Si": 0.12, "share_of_its_oxygens_on_Hf": 0.69}, "Sn": {"effective_coordination_number": 4.61, "oxygen_bond_angstrom": 2.019, "share_of_its_oxygens_on_Si": 0.29, "share_of_its_oxygens_on_Hf": 0.59}}, "Si_O_Si_bridges": 43, "oxygens_on_one_Si": 10, "O_O_bonds": 0}, "structure_from_the_learned_potentials": {"cell_angstrom": [10.5, 10.5, 29.0], "elements": "Si O O O O O O O O O Si O Si O O Si Si Si O O O O Si O O O O O Si O O Si O O O Si Si O O O O O O O O Si O Si O O Si Si Si O Si Si Si Si O O Si O O Si O O O Si O O Si O O O Hf Hf Hf O O Hf Hf O O O O Hf O O O Hf O O Hf O O O Hf O O Hf Hf Hf O Hf O O O O Hf O Hf O O O Hf Hf O O O O Hf O Hf O Hf O O O O Hf O O O O O O O Hf O O O O Hf Hf Ga O Sn Ga O O O O Sn O O O O Sn Ga O O O Sn O O Ga", "tags": "1011111110001011000010010010010011111100010010001011111110001100110001112112111111112222111212121212212112212222211121222121221212221121112112221111111111111111111111", "positions_angstrom": [[6.115, 4.339, 11.77], [1.604, 3.578, 8.681], [9.105, 1.425, 9.857], [0.692, 2.412, 10.922], [7.48, 5.073, 11.401], [8.046, 9.624, 9.782], [7.246, 0.405, 12.02], [5.201, 4.703, 10.503], [5.581, 9.395, 10.629], [5.848, 6.997, 9.044], [1.526, 3.075, 7.148], [8.261, 9.441, 5.416], [6.462, 1.508, 12.881], [1.726, 1.472, 7.082], [9.607, 6.208, 12.176], [9.226, 5.93, 13.773], [8.939, 3.014, 6.063], [4.393, 4.19, 7.09], [9.164, 0.213, 7.54], [5.529, 4.785, 6.031], [4.08, 1.064, 10.647], [5.599, 0.946, 6.245], [9.341, 0.075, 5.922], [8.345, 10.048, 15.035], [7.541, 5.536, 7.601], [2.897, 3.779, 6.484], [3.448, 2.91, 12.567], [0.413, 10.182, 5.66], [8.28, 0.438, 8.86], [0.104, 5.843, 14.591], [4.138, 5.215, 8.322], [7.196, 8.347, 6.049], [9.789, 4.496, 10.081], [7.778, 8.464, 12.09], [0.584, 10.281, 10.158], [10.313, 0.995, 10.91], [1.505, 9.139, 9.516], [5.282, 4.744, 13.119], [1.435, 9.415, 7.9], [3.192, 10.084, 6.012], [8.231, 4.339, 5.359], [9.894, 0.4, 12.368], [5.116, 2.912, 7.785], [6.744, 0.899, 8.575], [8.471, 6.733, 9.723], [7.1, 5.345, 6.041], [7.702, 2.66, 7.086], [7.386, 6.855, 8.545], [2.989, 9.317, 10.102], [7.171, 6.848, 5.361], [0.801, 3.849, 10.114], [4.732, 5.94, 9.598], [3.681, 1.328, 12.234], [6.411, 2.771, 11.879], [4.343, 10.133, 9.879], [8.878, 5.622, 10.844], [7.122, 9.564, 11.118], [1.708, 10.411, 6.644], [7.702, 8.119, 7.578], [9.097, 1.572, 5.271], [3.926, 4.001, 13.699], [2.668, 4.968, 14.061], [4.488, 10.1, 8.241], [6.295, 1.896, 7.383], [1.142, 7.603, 9.959], [2.4, 0.467, 12.67], [5.653, 8.899, 6.066], [4.717, 10.113, 6.632], [10.487, 3.394, 6.574], [1.672, 5.031, 10.802], [2.096, 6.612, 10.898], [3.596, 6.769, 10.312], [4.739, 6.098, 23.729], [1.096, 6.628, 19.944], [1.798, 6.85, 14.34], [6.177, 9.602, 22.202], [2.416, 0.649, 19.644], [2.574, 6.389, 16.22], [1.257, 2.503, 20.15], [7.672, 0.599, 19.539], [2.555, 4.033, 19.538], [6.327, 9.622, 20.149], [6.674, 2.538, 20.033], [6.304, 6.205, 20.13], [2.297, 6.1, 23.678], [0.927, 2.601, 22.197], [9.989, 9.6, 23.729], [5.063, 0.851, 21.911], [7.746, 5.351, 16.38], [7.099, 0.507, 16.25], [1.093, 9.417, 20.043], [10.312, 7.851, 21.914], [2.91, 7.926, 19.585], [5.064, 7.849, 21.915], [7.384, 8.154, 17.395], [10.313, 4.351, 21.913], [10.223, 7.979, 19.257], [2.297, 2.601, 23.67], [3.714, 2.238, 19.337], [8.843, 4.349, 23.306], [6.18, 2.6, 22.207], [7.937, 4.686, 19.626], [9.989, 6.1, 23.728], [7.076, 7.968, 19.315], [3.53, 5.882, 19.836], [5.063, 4.349, 21.914], [2.338, 0.848, 21.715], [3.983, 4.249, 17.873], [0.928, 6.101, 22.203], [2.297, 9.604, 23.675], [3.591, 4.348, 23.303], [7.548, 2.603, 23.685], [7.591, 4.346, 21.722], [6.5, 2.522, 16.58], [2.682, 4.407, 16.249], [10.432, 2.518, 17.628], [7.59, 0.856, 21.722], [4.792, 7.597, 18.357], [7.59, 7.85, 21.721], [4.738, 9.599, 23.726], [3.591, 0.848, 23.3], [8.719, 9.279, 19.646], [6.177, 6.099, 22.205], [9.266, 3.499, 18.918], [3.592, 7.849, 23.304], [7.548, 9.604, 23.675], [1.156, 0.883, 18.021], [2.341, 4.352, 21.716], [6.37, 4.501, 18.411], [8.842, 7.85, 23.305], [9.991, 2.599, 23.726], [10.312, 0.85, 21.911], [8.396, 7.244, 14.371], [1.346, 4.144, 18.031], [4.738, 2.598, 23.729], [4.187, 3.452, 15.2], [4.973, 0.914, 13.138], [5.502, 2.646, 18.341], [7.548, 6.101, 23.677], [2.773, 9.101, 17.635], [6.168, 0.725, 18.21], [2.34, 7.85, 21.72], [0.928, 9.6, 22.201], [8.843, 0.85, 23.305], [1.777, 9.864, 13.933], [3.651, 9.665, 20.092], [0.258, 2.221, 14.359], [7.213, 7.046, 15.913], [5.411, 7.031, 15.576], [8.736, 6.525, 19.369], [0.432, 8.565, 13.749], [2.182, 7.072, 12.409], [7.634, 3.668, 15.396], [0.145, 8.447, 17.448], [5.46, 9.998, 15.98], [0.965, 0.288, 15.318], [1.302, 2.97, 15.957], [9.055, 9.171, 13.461], [4.99, 5.764, 18.688], [8.743, 0.983, 17.89], [8.418, 4.521, 13.79], [7.145, 1.882, 14.301], [4.266, 8.42, 16.359], [2.847, 8.641, 14.838], [9.298, 2.643, 15.921], [1.158, 9.847, 16.914]]}, "structure_after_r2SCAN": {"cell_angstrom": [10.5, 10.5, 29.0], "elements": "Si O O O O O O O O O Si O Si O O Si Si Si O O O O Si O O O O O Si O O Si O O O Si Si O O O O O O O O Si O Si O O Si Si Si O Si Si Si Si O O Si O O Si O O O Si O O Si O O O Hf Hf Hf O O Hf Hf O O O O Hf O O O Hf O O Hf O O O Hf O O Hf Hf Hf O Hf O O O O Hf O Hf O O O Hf Hf O O O O Hf O Hf O Hf O O O O Hf O O O O O O O Hf O O O O Hf Hf Ga O Sn Ga O O O O Sn O O O O Sn Ga O O O Sn O O Ga", "tags": "1011111110001011000010010010010011111100010010001011111110001100110001112112111111112222111212121212212112212222211121222121221212221121112112221111111111111111111111", "positions_angstrom": [[6.078, 4.321, 11.695], [1.604, 3.578, 8.681], [9.078, 1.489, 9.847], [0.75, 2.59, 10.881], [7.459, 5.011, 11.3], [8.066, 9.597, 9.754], [7.298, 0.411, 11.852], [4.984, 5.011, 10.758], [5.534, 9.385, 10.604], [5.848, 6.997, 9.044], [1.526, 3.075, 7.148], [8.261, 9.441, 5.416], [6.403, 1.513, 12.57], [1.726, 1.472, 7.082], [9.58, 6.211, 12.113], [9.297, 5.794, 13.689], [8.939, 3.014, 6.063], [4.393, 4.19, 7.09], [9.164, 0.213, 7.54], [5.529, 4.785, 6.031], [4.077, 1.121, 10.47], [5.599, 0.946, 6.245], [9.341, 0.075, 5.922], [8.651, 10.364, 14.72], [7.541, 5.536, 7.601], [2.897, 3.779, 6.484], [3.478, 2.96, 12.295], [0.413, 10.182, 5.66], [8.28, 0.438, 8.86], [0.188, 5.792, 14.461], [4.138, 5.215, 8.322], [7.196, 8.347, 6.049], [9.786, 4.55, 9.983], [7.667, 8.438, 12.082], [0.504, 10.389, 10.249], [10.339, 1.241, 10.868], [1.421, 9.262, 9.528], [5.468, 4.435, 13.255], [1.435, 9.415, 7.9], [3.192, 10.084, 6.012], [8.231, 4.339, 5.359], [9.97, 0.969, 12.464], [5.116, 2.912, 7.785], [6.744, 0.899, 8.575], [8.456, 6.78, 9.732], [7.1, 5.345, 6.041], [7.702, 2.66, 7.086], [7.386, 6.855, 8.545], [2.897, 9.436, 10.133], [7.171, 6.848, 5.361], [0.824, 3.991, 10.053], [4.649, 6.046, 9.562], [3.65, 1.366, 12.031], [6.301, 2.743, 11.52], [4.304, 10.133, 9.838], [8.856, 5.62, 10.781], [7.087, 9.534, 11.043], [1.708, 10.411, 6.644], [7.702, 8.119, 7.578], [9.097, 1.572, 5.271], [3.885, 3.893, 13.559], [2.733, 4.999, 13.736], [4.488, 10.1, 8.241], [6.295, 1.896, 7.383], [0.981, 7.757, 9.976], [2.364, 0.539, 12.501], [5.653, 8.899, 6.066], [4.717, 10.113, 6.632], [10.487, 3.394, 6.574], [1.644, 5.207, 10.719], [2.056, 6.787, 10.769], [3.441, 6.976, 9.963], [4.445, 6.106, 23.37], [0.825, 6.575, 19.588], [1.876, 6.818, 14.146], [5.884, 9.609, 21.843], [2.182, 0.652, 19.324], [2.424, 6.222, 15.995], [0.926, 2.514, 19.742], [7.387, 0.57, 19.259], [2.228, 4.065, 19.176], [6.057, 9.633, 19.778], [6.372, 2.572, 19.662], [6.014, 6.158, 19.774], [2.003, 6.108, 23.319], [0.633, 2.608, 21.838], [9.696, 9.607, 23.37], [4.769, 0.858, 21.552], [7.697, 5.237, 16.111], [7.079, 0.677, 16.034], [0.865, 9.37, 19.64], [10.018, 7.858, 21.555], [2.66, 7.945, 19.294], [4.77, 7.857, 21.556], [7.316, 8.075, 17.172], [10.019, 4.358, 21.554], [9.954, 7.931, 18.898], [2.003, 2.608, 23.311], [3.426, 2.27, 19.033], [8.549, 4.356, 22.947], [5.886, 2.607, 21.848], [7.601, 4.648, 19.286], [9.696, 6.107, 23.37], [6.841, 7.929, 19.08], [3.253, 5.894, 19.443], [4.769, 4.356, 21.556], [2.045, 0.855, 21.356], [3.625, 4.216, 17.515], [0.634, 6.108, 21.844], [2.003, 9.611, 23.316], [3.297, 4.355, 22.944], [7.254, 2.61, 23.326], [7.297, 4.353, 21.363], [6.185, 2.549, 16.193], [2.27, 4.26, 15.884], [10.136, 2.441, 17.406], [7.297, 0.863, 21.363], [4.656, 7.634, 18.058], [7.296, 7.857, 21.362], [4.444, 9.607, 23.367], [3.297, 0.856, 22.942], [8.491, 9.264, 19.363], [5.883, 6.106, 21.846], [8.923, 3.422, 18.598], [3.298, 7.856, 22.945], [7.254, 9.611, 23.316], [0.946, 0.849, 17.654], [2.047, 4.359, 21.357], [6.05, 4.514, 17.992], [8.548, 7.857, 22.946], [9.697, 2.606, 23.367], [10.018, 0.857, 21.552], [8.4, 7.093, 14.315], [1.032, 4.015, 17.587], [4.444, 2.605, 23.37], [3.804, 3.21, 15.004], [4.942, 0.913, 12.913], [5.19, 2.663, 17.988], [7.254, 6.108, 23.318], [2.681, 9.108, 17.297], [5.96, 0.768, 17.834], [2.046, 7.857, 21.361], [0.634, 9.608, 21.842], [8.549, 0.857, 22.946], [1.845, 9.744, 13.605], [3.407, 9.687, 19.774], [-0.396, 1.504, 14.378], [7.067, 6.911, 15.805], [5.314, 6.99, 15.35], [8.486, 6.458, 19.112], [0.398, 8.523, 13.42], [2.335, 7.256, 12.256], [7.321, 3.686, 15.016], [-0.036, 8.381, 17.083], [5.614, 9.946, 15.58], [0.95, 0.108, 15.002], [0.763, 2.816, 15.374], [8.976, 8.862, 13.489], [4.685, 5.762, 18.282], [8.538, 0.863, 17.618], [8.564, 4.365, 13.631], [7.104, 1.919, 13.958], [4.328, 8.523, 16.127], [2.894, 8.606, 14.605], [8.827, 2.365, 15.703], [1.046, 9.754, 16.661]]}, "run_times": ["melt and quench of 2 cells with the learned potential PET-MAD, 64 runs (166 atoms): 2,485 to 5,979 s each on 4 vCPUs (AMD EPYC, Intel Xeon).", "r²SCAN relaxation, 128 runs (166 atoms): 150 to 1,558 s each on 16 vCPUs (AMD EPYC, Intel Xeon).", "HSE06 single point, 4 runs (166 atoms): 434 to 637 s each on 16 vCPUs (AMD EPYC)."]}